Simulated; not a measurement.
{"formula": "U4CoGa12", "space_group": "Im-3m", "property": "phonon spectrum", "method": {"name": "harmonic phonons by finite displacements in r²SCAN", "program": "The DFT code for the forces and phonopy 4.13 for the interpolation, with our own scripts for the force constants and sums", "known_error": "In our tests on crystals that r²SCAN makes magnetic metals, the highest optical frequency at Γ, without any longitudinal shift, was typically 4% from the measured one and at worst 19% (12 crystals), but it gave a stable ferromagnet (hcp Co) a large imaginary mode in two programs."}, "notes": ["The force constants are from frozen waves at 3 distinct wavevectors, on a superlattice that is at least 14 Å across.", "The electrons are smeared by 0.15 eV, which weakens any anomaly that comes from the Fermi surface.", "The sums over the modes are given whether or not the crystal survives to each temperature, and leave out anharmonicity, thermal expansion, the electrons' part and the spins' part.", "The k-points can move a metal's low modes far: in our tests a denser mesh raised one by half in one metal, and made a large imaginary one real in another.", "An instability that the Fermi surface causes between the calculated wavevectors could be missed, as could a weak one to a uniform strain.", "The Debye temperature is that of a Debye spectrum with the same mean frequency, and can lie far from the usual one, which rests on the sound waves.", "The dispersion's lines are in the reciprocal axes of the conventional cell, and run from Γ up to the wave that doubles the primitive cell. A point with * is interpolated, which is least sure for the lowest branches, and can make a real mode imaginary.", "The vibrations are calculated without spin–orbit coupling, which can shift them with such heavy atoms.", "The remaining notes are on the crystal's structure and ground state.", "A partly filled 5f shell has several states in r²SCAN, and a calculation can end in one that is up to 0.1 eV per atom above the lowest, with another gap and another ranking of the magnetic orders. In our tests, r²SCAN's volumes for metals with moments on uranium ran from 4% too small to 7% too large.", "DFT can miss strong correlation in the 5f bands of uranium, so the real states at the Fermi level may be quite different.", "r²SCAN can give a metal moments that are too large, or that the real one lacks, and can choose the wrong order."], "caution": "The crystal's structure or ground state is in some doubt; see the notes after the results.", "structure": {"cell": {"a": 8.551}, "sites": [["U", "8c", 0.25, 0.25, 0.25], ["Co", "2a", 0, 0, 0], ["Ga", "12d", 0.25, 0, 0.5], ["Ga", "12e", 0.2816, 0, 0]], "relaxed_in": "r²SCAN", "starting_structure": "a calculated one from the Materials Project"}, "values": {"has_imaginary_modes": false, "highest_frequency_cm-1": 233, "optical_frequencies_at_gamma_cm-1": [76, 76, 76, 89, 89, 89, 93, 102, 105, 105, 112, 112, 112, 115, 115, 115, 124, 124, 138, 138, 138, 145, 145, 145, 150, 150, 150, 163, 163, 163, 166, 166, 166, 172, 172, 178, 178, 178, 179, 180, 180, 180, 190, 190, 190, 228, 228, 228], "frequencies_at_zone_boundary_cm-1": {"N": [58, 63, 65, 72, 80, 81, 82, 84, 86, 91, 94, 99, 102, 105, 105, 106, 111, 115, 115, 118, 133, 142, 143, 145, 145, 147, 149, 149, 151, 154, 155, 156, 158, 163, 167, 173, 173, 174, 175, 176, 176, 177, 180, 184, 188, 189, 189, 190, 227, 229, 233], "H": [65, 65, 65, 83, 83, 83, 92, 92, 92, 95, 95, 95, 100, 100, 101, 101, 101, 103, 120, 120, 120, 142, 142, 142, 149, 149, 149, 158, 158, 158, 161, 161, 161, 164, 164, 164, 167, 167, 167, 171, 171, 185, 185, 185, 186, 196, 196, 196, 230, 230, 230]}, "dispersion_cm-1": {"(ζ, 0, 0)": {"ζ = 0": [0, 0, 0, 76, 76, 76, 89, 89, 89, 93, 102, 105, 105, 112, 112, 112, 115, 115, 115, 124, 124, 138, 138, 138, 145, 145, 145, 150, 150, 150, 163, 163, 163, 166, 166, 166, 172, 172, 178, 178, 178, 179, 180, 180, 180, 190, 190, 190, 228, 228, 228], "ζ = 1/2*": [52, 52, 72, 72, 76, 83, 86, 87, 87, 90, 98, 99, 100, 106, 106, 106, 109, 110, 110, 114, 129, 140, 144, 144, 147, 147, 151, 151, 154, 157, 158, 159, 159, 166, 166, 168, 169, 173, 176, 176, 176, 177, 185, 185, 185, 189, 190, 190, 229, 229, 230], "ζ = 1": [65, 65, 65, 83, 83, 83, 92, 92, 92, 95, 95, 95, 100, 100, 101, 101, 101, 103, 120, 120, 120, 142, 142, 142, 149, 149, 149, 158, 158, 158, 161, 161, 161, 164, 164, 164, 167, 167, 167, 171, 171, 185, 185, 185, 186, 196, 196, 196, 230, 230, 230]}, "(ζ, ζ, 0)": {"ζ = 0": [0, 0, 0, 76, 76, 76, 89, 89, 89, 93, 102, 105, 105, 112, 112, 112, 115, 115, 115, 124, 124, 138, 138, 138, 145, 145, 145, 150, 150, 150, 163, 163, 163, 166, 166, 166, 172, 172, 178, 178, 178, 179, 180, 180, 180, 190, 190, 190, 228, 228, 228], "ζ = 1/4*": [34, 38, 59, 74, 74, 80, 83, 87, 92, 93, 96, 99, 105, 105, 110, 112, 112, 113, 117, 118, 123, 140, 142, 142, 144, 145, 150, 151, 151, 151, 158, 161, 162, 167, 168, 170, 172, 172, 173, 177, 178, 178, 180, 182, 184, 188, 190, 190, 227, 228, 230], "ζ = 1/2": [58, 63, 65, 72, 80, 81, 82, 84, 86, 91, 94, 99, 102, 105, 105, 106, 111, 115, 115, 118, 133, 142, 143, 145, 145, 147, 149, 149, 151, 154, 155, 156, 158, 163, 167, 173, 173, 174, 175, 176, 176, 177, 180, 184, 188, 189, 189, 190, 227, 229, 233]}, "(ζ, ζ, ζ)": {"ζ = 0": [0, 0, 0, 76, 76, 76, 89, 89, 89, 93, 102, 105, 105, 112, 112, 112, 115, 115, 115, 124, 124, 138, 138, 138, 145, 145, 145, 150, 150, 150, 163, 163, 163, 166, 166, 166, 172, 172, 178, 178, 178, 179, 180, 180, 180, 190, 190, 190, 228, 228, 228], "ζ = 1/2*": [66, 66, 66, 72, 72, 72, 73, 73, 89, 89, 89, 102, 102, 102, 108, 122, 122, 122, 127, 127, 127, 143, 143, 143, 144, 144, 144, 147, 147, 153, 155, 159, 159, 159, 166, 166, 166, 166, 166, 180, 180, 180, 187, 189, 189, 189, 190, 190, 230, 230, 230], "ζ = 1": [65, 65, 65, 83, 83, 83, 92, 92, 92, 95, 95, 95, 100, 100, 101, 101, 101, 103, 120, 120, 120, 142, 142, 142, 149, 149, 149, 158, 158, 158, 161, 161, 161, 164, 164, 164, 167, 167, 167, 171, 171, 185, 185, 185, 186, 196, 196, 196, 230, 230, 230]}}, "density_of_states": {"bin_width_cm-1": 20, "percent_of_modes": [0, 0, 2, 9, 13, 15, 3, 22, 18, 12, 0, 6]}, "mean_frequency_cm-1": 139, "mean_frequency_by_element_cm-1": {"U": 109, "Co": 183, "Ga": 146}, "debye_temperature_of_the_mean_frequency_K": 268, "widest_gap_cm-1": 31, "branch_groups": [{"branches": 48, "range_cm-1": [0, 196], "kinetic_energy_percent": {"Ga": 73, "U": 25}}, {"branches": 3, "range_cm-1": [227, 233], "kinetic_energy_percent": {"Co": 62, "Ga": 38}}], "zero_point_energy_meV_per_atom": 25.9, "vibrational_free_energy_meV_per_atom": {"50 K": 25, "100 K": 21, "200 K": -1, "298 K": -34, "600 K": -179, "1000 K": -431}, "vibrational_entropy_J_per_K_mol_atoms": {"50 K": 3.8, "100 K": 13.1, "200 K": 27.5, "298 K": 36.9, "600 K": 53.9, "1000 K": 66.6}, "isochoric_heat_capacity_J_per_K_mol_atoms": {"50 K": 8.6, "100 K": 17.9, "200 K": 22.8, "298 K": 23.9, "600 K": 24.7, "1000 K": 24.9}, "isochoric_specific_heat_at_298_K_J_per_g_K": 0.22, "mean_on_site_force_constant_N_per_m": {"U": 190, "Co": 130, "Ga": 94}, "rms_displacement_along_one_axis_at_298_K_Å": {"U": 0.064, "Co": 0.082, "Ga": 0.084}, "rms_displacement_along_one_axis_at_0_K_Å": {"U": 0.028, "Co": 0.043, "Ga": 0.043}}, "ground_state": {"method": "r²SCAN", "program": "dft", "energy_above_hull_meV_per_atom": 0, "magnetic_order": "antiferromagnetic"}, "notes_on_the_results": {"notes": ["The zone's boundary is listed only where a wave doubles the cell. The softest mode there has 60% of its kinetic energy on U and 40% on Ga, and moves the atoms mostly across the wavevector.", "The forces are those of its calculated antiferromagnetic order at 0 K.", "The remaining notes are on the crystal's structure and ground state.", "The ground state's moments on uranium are the spins alone, without the orbital moments that spin–orbit coupling brings. The real moments on uranium, and their order, may be quite different, and in many such metals they vanish."]}, "run_times": {"this_property": ["r²SCAN single point, 10 runs (34 atoms, 128 k-points, spin-polarised): 3.1 to 40 min each on 16 vCPUs (Intel Xeon), summing to 4.3 h.", "r²SCAN single point, 9 runs (68 atoms, 64 k-points, spin-polarised): 28 to 45 min each on 32 vCPUs (Intel Xeon), summing to 5.5 h.", "phonopy, phonon spectrum and thermal properties from given force constants (17 atoms): 1 s on 4 vCPUs (AMD EPYC).", "phonopy, phonon density of states from given force constants (17 atoms): 1 s on 4 vCPUs (AMD EPYC).", "phonopy, phonon dispersion from given force constants (17 atoms): 2 s on 4 vCPUs (AMD EPYC).", "Together these used 245 vCPU-hours."]}}